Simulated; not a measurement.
{"formula": "Sc3Bi2Te", "space_group": "C2/m", "property": "electric field gradients and quadrupole couplings", "method": {"name": "r²SCAN+rVV10", "program": "dft", "known_error": "In our tests on 74 crystals, 83 quadrupole couplings of various elements lay typically 10% from the measured ones, and within 25% four times in five, though small ones can be far off."}, "notes": ["The gradients are for atoms at rest. Vzz is the tensor's principal value of largest size. A coupling is the size of eQVzz/h, for the isotope's tabulated quadrupole moment Q (Stone, IAEA, INDC(NDS)-0833, 2021, and for Bi arXiv:2503.19488). A site's number counts its element's sites in the structure's order. The gradients are calculated with harder PAW data than usual, which can change the gradients at elements other than Bi by about a tenth.", "Spin–orbit coupling is left out, which can move the gradients at and beside Bi and Te. In our tests it moved some heavy elements' by next to nothing, and Bi's in Bi₂Se₃ by over half."], "caution": "Some of these results are doubtful; see the notes after them.", "values": {"sites": {"Sc1": {"Vzz_1e21_V_per_m2": -0.91, "asymmetry": 0.01, "isotope": "45Sc", "quadrupole_coupling_size_MHz": 4.83, "highest_NQR_line_MHz": 1.03}, "Sc2": {"Vzz_1e21_V_per_m2": -0.91, "asymmetry": 0.06, "isotope": "45Sc", "quadrupole_coupling_size_MHz": 4.84, "highest_NQR_line_MHz": 1.04}, "Bi1": {"Vzz_1e21_V_per_m2": 2.45, "asymmetry": 0.15, "Vzz_axis": "towards a neighbouring Sc", "isotope": "209Bi", "quadrupole_coupling_size_MHz": 25.0, "highest_NQR_line_MHz": 4.16}, "Bi2": {"Vzz_1e21_V_per_m2": -1.25, "asymmetry": 0.47, "Vzz_axis": "at 50° to its shortest bond (to Sc)", "isotope": "209Bi", "quadrupole_coupling_size_MHz": 12.8, "highest_NQR_line_MHz": 2.09}, "Bi3": {"Vzz_1e21_V_per_m2": -1.36, "asymmetry": 0.66, "Vzz_axis": "towards a neighbouring Sc", "isotope": "209Bi", "quadrupole_coupling_size_MHz": 13.8, "highest_NQR_line_MHz": 2.22}, "Te": {"Vzz_1e21_V_per_m2": -0.66, "asymmetry": 0.01}}}, "structure": {"cell": {"a": 7.278, "b": 12.61, "c": 7.28, "beta": 109.48}, "sites": [["Sc", "4i", 0.2524, 0, 0.7517], ["Sc", "8j", 0.2502, 0.1658, 0.2478], ["Bi", "2a", 0, 0, 0], ["Bi", "2d", 0, 0.5, 0.5], ["Bi", "4g", 0, 0.3329, 0], ["Te", "4h", 0, 0.1666, 0.5]], "relaxed_in": "r²SCAN+rVV10", "starting_structure": "a calculated one from the Alexandria database"}, "ground_state": {"method": "r²SCAN+rVV10", "program": "dft", "energy_above_hull_meV_per_atom": 17, "magnetic_order": "none"}, "notes_on_the_results": {"notes": ["At Bi1, a coarser mesh of k-points changes the gradient by 13%.", "At Bi2, a coarser mesh of k-points changes the gradient by 21%.", "By Löwdin's projections, Bi1's p orbital along the axis of Vzz holds 1.36 electrons, and the two across it 1.36 each on average; Bi2's p orbital along the axis of Vzz holds 1.35 electrons, and the two across it 1.37 each on average; Bi3's p orbital along the axis of Vzz holds 1.36 electrons, and the two across it 1.36 each on average. These counts move charge from anions to cations, so they compare only between sites with like neighbours, and to about 0.03 electron. In our tests an imbalance of under 0.2 electron followed the gradient poorly.", "At Sc1, Sc2 and Te, a coarser mesh of k-points may change the gradient by up to a quarter, or by 0.04 × 10²¹ V/m² where it is small."]}, "run_times": {"this_property": ["r²SCAN+rVV10 single point with electric field gradients, 2 runs (12 atoms, 800 eV cutoff): 43 s (288 k-points) and 75 s (600 k-points) on 16 vCPUs (AMD EPYC).", "r²SCAN+rVV10 single point (12 atoms, 288 k-points): 25 s on 16 vCPUs (AMD EPYC).", "Together these used 38 vCPU-minutes."]}}